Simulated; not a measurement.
{"formula": "La2Ni4AgP3", "space_group": "P-4m2", "property": "optical response and colour of a metal", "method": {"name": "r²SCAN", "program": "dft", "known_error": "In our tests on 21 metals, its reflectance near 633 nm missed the measured one by 4 percentage points in the median, but by 19 to 28 in copper, TiN and AuAl₂, and in an earlier test by 38 in VN."}, "notes": ["The spectrum is that of independent particles, without local fields or spin–orbit coupling. The free electrons' damping isn't calculated, but taken as 0.1 eV. The transitions between bands are smeared by 0.1 eV, and their lifetimes, which would smooth peaks and dips, are left out.", "A reflectance is a flat surface's at normal incidence, and the colour is that of its mirror reflection in daylight. They and ε are means over polarisations. The film is free-standing and has that mean ε, and the sunlight is AM1.5G. The sphere is far smaller than the wavelength, and a value for a range is a mean over photon energy.", "r²SCAN misplaces the f levels of La, so the transitions from or to them are unreliable.", "The lowest plasmon is taken as the first energy at which ε₁ rises through zero with an ε₂ under 2, or under 5 if that zero is sharp. The strongest peak of energy loss can lie far higher. Over 8 eV ε₁ often grazes zero, so the plasmon can be many eV wide, and another zero could have counted. Its energy hasn't been tested against measurement."], "structure": {"cell": {"a": 4.103, "c": 9.52}, "sites": [["La", "2g", 0, 0.5, 0.2402], ["Ni", "1a", 0, 0, 0], ["Ni", "1b", 0.5, 0.5, 0], ["Ni", "2g", 0, 0.5, 0.6391], ["Ag", "1c", 0.5, 0.5, 0.5], ["P", "1d", 0, 0, 0.5], ["P", "2g", 0, 0.5, 0.8767]], "relaxed_in": "r²SCAN", "starting_structure": "a guess, made by putting other elements into a known structure and scaling its cell"}, "values": {"unscreened_plasma_energy_of_free_electrons_eV": 3.28, "least_unscreened_plasma_energy_over_polarisations_eV": 1.9, "polarisation_of_plasmon_and_onset": "across c", "lowest_plasmon_eV": 14.99, "interband_onset_eV": null, "reflectance_percent": {"450 nm": 45, "550 nm": 46, "633 nm": 45, "650 nm": 45}, "permittivity_at_633_nm": {"ε1": 5.1, "ε2": 15}, "interband_ε2": {"0.5 eV": 55, "0.75 eV": 25, "1 eV": 19, "1.25 eV": 20, "1.5 eV": 19, "2 eV": 16, "3 eV": 11, "5 eV": 8.6}, "colour_CIELAB": {"L*": 73, "a*": 0, "b*": 0, "C*": 0}, "sunlight_absorbed_by_an_opaque_piece_percent": 50, "daylight_through_a_10_nm_film_percent": 29, "width_of_hyperbolic_range_eV": 0.0, "absorption_of_a_small_sphere_in_water_um2_per_um3": {"400 to 700 nm": 16, "700 to 1350 nm": 6.8}, "mean_interband_ε2_from_800_to_2500_nm": 24}, "ground_state": {"method": "r²SCAN", "program": "dft", "energy_above_hull_meV_per_atom": 127, "magnetic_order": "none"}, "notes_on_the_results": {"notes": ["The free electrons' plasma energy is 3.28 eV (3.8 across c and 1.9 along c). The plasmon is given for light polarised across c, where the crystal conducts best. That polarisation's ε₁ first rises through zero at 1.01 eV, but with an ε₂ of 18 that is too damped to count as a plasmon. The lowest zero that is sharp, or has little loss, is the plasmon at 14.99 eV.", "Up to 8 eV, the mean ε₂ of the transitions between bands has local peaks of 10 at 4.3 eV and 9.0 at 6.4 eV. For light polarised across c, the ε₂ of the transitions between bands is already over 1 at 0.3 eV, the lowest energy that is looked at, so no onset is given. A clear window, in which it stays under 1 just above the plasmon, is looked for only where the plasmon lies under 5 eV.", "At 633 nm, depending on the polarisation, it reflects 47% across c and 41% along c, a contrast of 6 points.", "The absorption of a small sphere of it in water has no strong, clear peak between 0.5 and 5 eV, but rises to 52 μm² per μm³ by 5 eV. The sphere's plasmon needs ε₁ near −3.5 and a small ε₂.", "From 1.33 eV to 1.84 eV, ε₁ is negative for one polarisation and positive for another, and that is the widest of several such stretches. But to count as hyperbolic it has to be larger in size than ε₂ in both, and no such range is 0.05 eV wide. Within that stretch it comes nearest at 1.61 eV, where ε is 5.9 + 16i across c and −5.7 + 16i along c."]}, "run_times": {"this_property": ["r²SCAN single point with independent-particle optics (10 atoms, 384 k-points, 192-point k-mesh for the optics, 159 bands, k·p interpolation between the k-points): 2.8 min on 4 vCPUs (Intel Xeon)."]}}